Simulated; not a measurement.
{"formula": "C12H11N5O2S", "space_group": "Pc", "property": "electric field gradients and quadrupole couplings", "method": {"name": "r²SCAN+rVV10", "program": "dft", "known_error": "In our tests on 74 crystals, 83 quadrupole couplings of various elements lay typically 10% from the measured ones, and within 25% four times in five, though small ones can be far off."}, "notes": ["The gradients are for atoms at rest. Vzz is the tensor's principal value of largest size. A coupling is the size of eQVzz/h, for the isotope's tabulated quadrupole moment Q (Stone, IAEA, INDC(NDS)-0833, 2021). A site's number counts its element's sites in the structure's order.", "Our tests had no ²H, and no ¹⁴N in a molecule. Where water or a CH₃, NH₃ or NH₄ group turns, a measured coupling is an average, and can be far smaller."], "caution": "Some of these results are doubtful; see the notes after them.", "values": {"sites": {"C1": {"Vzz_1e21_V_per_m2": 2.55, "asymmetry": 0.34}, "C2": {"Vzz_1e21_V_per_m2": -3.27, "asymmetry": 0.33}, "C3": {"Vzz_1e21_V_per_m2": 2.45, "asymmetry": 0.81}, "C4": {"Vzz_1e21_V_per_m2": -2.29, "asymmetry": 0.82}, "C5": {"Vzz_1e21_V_per_m2": 3.38, "asymmetry": 0.29}, "C6": {"Vzz_1e21_V_per_m2": -2.81, "asymmetry": 0.93}, "C7": {"Vzz_1e21_V_per_m2": 2.01, "asymmetry": 0.41}, "C8": {"Vzz_1e21_V_per_m2": 2.52, "asymmetry": 0.34}, "C9": {"Vzz_1e21_V_per_m2": 3.49, "asymmetry": 0.24}, "C10": {"Vzz_1e21_V_per_m2": 3.03, "asymmetry": 0.74}, "C11": {"Vzz_1e21_V_per_m2": 3.98, "asymmetry": 0.05}, "C12": {"Vzz_1e21_V_per_m2": 2.5, "asymmetry": 0.06}, "H1": {"Vzz_1e21_V_per_m2": 2.87, "asymmetry": 0.03, "isotope": "2H", "quadrupole_coupling_size_MHz": 0.198, "highest_NQR_line_MHz": 0.15}, "H2": {"Vzz_1e21_V_per_m2": 2.9, "asymmetry": 0.06, "isotope": "2H", "quadrupole_coupling_size_MHz": 0.2, "highest_NQR_line_MHz": 0.153}, "H3": {"Vzz_1e21_V_per_m2": 2.77, "asymmetry": 0.07, "isotope": "2H", "quadrupole_coupling_size_MHz": 0.192, "highest_NQR_line_MHz": 0.147}, "H4": {"Vzz_1e21_V_per_m2": 3.19, "asymmetry": 0.21, "isotope": "2H", "quadrupole_coupling_size_MHz": 0.22, "highest_NQR_line_MHz": 0.177}, "H5": {"Vzz_1e21_V_per_m2": 2.89, "asymmetry": 0.24, "isotope": "2H", "quadrupole_coupling_size_MHz": 0.2, "highest_NQR_line_MHz": 0.162}, "H6": {"Vzz_1e21_V_per_m2": 2.55, "asymmetry": 0.27, "isotope": "2H", "quadrupole_coupling_size_MHz": 0.176, "highest_NQR_line_MHz": 0.144}, "H7": {"Vzz_1e21_V_per_m2": 2.8, "asymmetry": 0.05, "isotope": "2H", "quadrupole_coupling_size_MHz": 0.194, "highest_NQR_line_MHz": 0.148}, "H8": {"Vzz_1e21_V_per_m2": 2.88, "asymmetry": 0.07, "isotope": "2H", "quadrupole_coupling_size_MHz": 0.199, "highest_NQR_line_MHz": 0.153}, "H9": {"Vzz_1e21_V_per_m2": 2.92, "asymmetry": 0.03, "isotope": "2H", "quadrupole_coupling_size_MHz": 0.202, "highest_NQR_line_MHz": 0.153}, "H10": {"Vzz_1e21_V_per_m2": 2.88, "asymmetry": 0.07, "isotope": "2H", "quadrupole_coupling_size_MHz": 0.199, "highest_NQR_line_MHz": 0.153}, "H11": {"Vzz_1e21_V_per_m2": 2.75, "asymmetry": 0.07, "isotope": "2H", "quadrupole_coupling_size_MHz": 0.19, "highest_NQR_line_MHz": 0.146}, "O1": {"Vzz_1e21_V_per_m2": -21.5, "asymmetry": 0.8, "isotope": "17O", "quadrupole_coupling_size_MHz": 13.3, "highest_NQR_line_MHz": 3.63}, "O2": {"Vzz_1e21_V_per_m2": -22.1, "asymmetry": 0.7, "isotope": "17O", "quadrupole_coupling_size_MHz": 13.7, "highest_NQR_line_MHz": 3.81}, "N1": {"Vzz_1e21_V_per_m2": -7.64, "asymmetry": 0.36, "Vzz_axis": "at 90° to the line to its nearest atom, an H", "isotope": "14N", "quadrupole_coupling_size_MHz": 3.77, "highest_NQR_line_MHz": 3.17}, "N2": {"Vzz_1e21_V_per_m2": -10.7, "asymmetry": 0.73, "Vzz_axis": "at 89° to the line to its nearest atom, an H", "isotope": "14N", "quadrupole_coupling_size_MHz": 5.27, "highest_NQR_line_MHz": 4.91}, "N3": {"Vzz_1e21_V_per_m2": -12.1, "asymmetry": 0.66, "Vzz_axis": "at 75° to the line to its nearest atom, an H", "isotope": "14N", "quadrupole_coupling_size_MHz": 5.98, "highest_NQR_line_MHz": 5.46}, "N4": {"Vzz_1e21_V_per_m2": -2.52, "asymmetry": 0.26, "Vzz_axis": "at 60° to its shortest bond (to O)", "isotope": "14N", "quadrupole_coupling_size_MHz": 1.25, "highest_NQR_line_MHz": 1.02}, "N5": {"Vzz_1e21_V_per_m2": -7.94, "asymmetry": 0.09, "Vzz_axis": "at 57° to its shortest bond (to C)", "isotope": "14N", "quadrupole_coupling_size_MHz": 3.92, "highest_NQR_line_MHz": 3.03}, "S": {"Vzz_1e21_V_per_m2": 21.3, "asymmetry": 0.61, "isotope": "33S", "quadrupole_coupling_size_MHz": 35.7, "highest_NQR_line_MHz": 18.9}}}, "structure": {"cell": {"a": 7.097, "b": 8.888, "c": 10.066, "beta": 105.77}, "sites": [["C", "2a", 0, 0.0115, 0], ["C", "2a", 0.0085, 0.1364, 0.9169], ["C", "2a", 0.262, 0.3111, 0.8763], ["C", "2a", 0.6292, 0.3928, 0.1743], ["C", "2a", 0.6754, 0.0903, 0.7844], ["C", "2a", 0.6692, 0.0313, 0.3706], ["C", "2a", 0.7653, 0.3036, 0.1326], ["C", "2a", 0.8443, 0.1754, 0.8089], ["C", "2a", 0.83, 0.0708, 0.4785], ["C", "2a", 0.8468, 0.4386, 0.3848], ["C", "2a", 0.9493, 0.2871, 0.223], ["C", "2a", 0.9936, 0.3576, 0.351], ["H", "2a", 0.0589, 0.2175, 0.1969], ["H", "2a", 0.1372, 0.3454, 0.4226], ["H", "2a", 0.1268, 0.0213, 0.5819], ["H", "2a", 0.2551, 0.2173, 0.0562], ["H", "2a", 0.3687, 0.5045, 0.1215], ["H", "2a", 0.4888, 0.4604, 0.8952], ["H", "2a", 0.5471, 0.121, 0.7028], ["H", "2a", 0.7254, 0.2497, 0.0324], ["H", "2a", 0.8239, 0.1673, 0.5421], ["H", "2a", 0.8482, 0.2745, 0.7478], ["H", "2a", 0.8725, 0.4915, 0.4856], ["O", "2a", 0.3662, 0.1028, 0.2372], ["O", "2a", 0.4737, 0.2053, 0.4393], ["N", "2a", 0.1778, 0.2233, 0.9549], ["N", "2a", 0.4073, 0.4007, 0.9487], ["N", "2a", 0.4415, 0.4167, 0.0905], ["N", "2a", 0.4927, 0.1192, 0.3483], ["N", "2a", 0.6675, 0.4568, 0.2994], ["S", "2a", 0.2018, 0.3077, 0.7031]], "relaxed_in": "r²SCAN+rVV10", "starting_structure": "a measured one from the Crystallography Open Database"}, "ground_state": {"method": "r²SCAN+rVV10", "program": "dft", "energy_above_hull_meV_per_atom": 323, "magnetic_order": "none"}, "notes_on_the_results": {"notes": ["By Löwdin's projections, N2's p orbital along the axis of Vzz holds 1.63 electrons, and the two across it 1.17 each on average; N3's p orbital along the axis of Vzz holds 1.70 electrons, and the two across it 1.15 each on average; N5's p orbital along the axis of Vzz holds 1.58 electrons, and the two across it 1.18 each on average. These counts move charge from anions to cations, so they compare only between sites with like neighbours, and to about 0.03 electron. In our tests such counts followed large changes of a gradient, but not always those of about 10%.", "Where the asymmetry is near 1, Vzz's sign and axis say little.", "The remaining notes are on the crystal's structure and ground state.", "In our tests on crystals of molecules, so narrow a gap in r²SCAN+rVV10 was typically 25 to 40% narrower than HSE06's, which may itself be too narrow."]}, "run_times": {"this_property": ["r²SCAN+rVV10 single point with electric field gradients (62 atoms, 72 k-points): 46 s on 16 vCPUs (Intel Xeon).", "r²SCAN+rVV10 single point (62 atoms, 72 k-points): 75 s on 16 vCPUs (Intel Xeon).", "Together these used 32 vCPU-minutes."]}}